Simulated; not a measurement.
{"property": "capture of carriers at a defect's level", "host": "crystalline InGaZnO₄, with Ga and Zn ordered in rows", "formula": "InGaZnO4", "space_group": "P2/m", "defect": "Si on a site of Ga next to a vacancy of O", "symbol": "Si_Ga–v_O", "level": "(+2/+1)", "lies_on": "site 1 of O's 4 kinds (2 Ga and 2 Zn at a mean 1.99 Å in the crystal)", "method": "Every value is calculated by DFT, and not measured, in our plane-wave PAW DFT code. Each is under its method's name: the screened hybrid HSE06; DD-r²SCAN, which is r²SCAN with a share of 1/ε∞ = 0.247 of unscreened exact exchange; the middle-range hybrid HISS; or plain r²SCAN, whose gap is too narrow. The cell has 168 sites, on r²SCAN's lattice, with one mean-value k-point and smooth cutoffs centred on 510 eV (HSE06 and HISS) and 540 eV (DD-r²SCAN and r²SCAN). Each charge's start came from a search of many sites, shapes and spins in r²SCAN and HSE06, on an earlier build. HSE06 relaxed those starts. To find two states that a downhill path joins, one charge's structure is then given the other charge and relaxed. Each method relaxed both states at those spins, and followed each along the line through the minima, with closed shells kept unpolarised. Lower electronic states were searched for at both minima's structures, and not at the other points. The points take a looser SCF tolerance than the default, which moved a test's energy by under 0.2 meV. Where the carrier leaves its orbital on the defect, the difference of the two curves is extended as a straight line. Levels have Kumagai and Oba's correction (Phys. Rev. B 89, 195205), and count from that method's own band edges. The ions beyond the cell are added, as a second vibration that a point charge displaces, to the relaxation energies, Huang–Rhys factors, light, barriers and cross-sections. Cross-sections follow Alkauskas, Yan and Van de Walle (Phys. Rev. B 90, 075202), on each method's anharmonic curves. All take HSE06's electron–phonon coupling with the bands within 26 meV of the edge, uncorrected for the cell's charge, and a point charge's Sommerfeld factor at HSE06's harmonic mean mass. That analysis is by our own code. There is no spin–orbit coupling, dispersion term, vibrational entropy or narrowing of the gap by vibrations.", "lab_check": {"result": "This kind missed most of the marks that were set before it was compared with measurements. Only its levels passed. The figures are HSE06's, mostly for Si, Ge and GaN, and no gate oxide or silicon nitride was checked.", "levels": "Passed in HSE06 and DD-r²SCAN, and missed in the other two. 55 of 57 were found, and missed by 0.13 eV on average (10% of the gap), and by up to 0.67. DD-r²SCAN's missed by 0.13, HISS's by 0.18 and r²SCAN's by 0.28. Differences within a host missed by 0.14 eV, which is 90% of their mean size, though those over 0.2 eV had the right sign in 93% of pairs. The only three in oxides (Ga₂O₃ and ZnO) were all about 0.4 eV too shallow (34 to 71% of their depth). HSE06's gaps of GaN and AlN are 8% too narrow, and the other hybrids' 5 to 16% too wide. Oxides' gaps may be further off.", "relaxation_energies": "Missed. 20 were too large by 0.17 eV on average (53% of the measured mean), as an offset and not a factor, and the other hybrids' were larger still. In GaN about 0.07 eV of that comes from how the measured ones are defined. Changes within a host were good to 28%, and those over 0.1 eV had the right sign in 96% of pairs. Ten phonon energies were 37% too low, largely as they leave out the ions beyond the cell.", "light": "Missed. All 16 energies were too low, by 0.45 eV on average (17%; DD-r²SCAN's missed by 12% and HISS's by 11%) and by up to 1.3 in ZnO, though changes over 0.2 eV within a host all had the right sign. Ten widths in GaN were within 11% on average, but their order was unreliable.", "cross_sections": "Missed badly. 30 of 44 got a value. The 16 that release under three times their relaxation energy were off by a median factor of 10, and by up to 10⁵. The other 14 were off by a median factor of about 6,000, and by up to 10¹⁰ or more, nearly all too low, as were all 7 at attractive centres.", "barriers": "Missed. The cross-sections' own had a value for only 11, which missed by 0.02 eV on average, or as much as their size. Of the 16 classical barriers on the curves, 8 were under 0.1 eV, and the rest were 0.12 to 2.3 eV. So a high barrier or a small cross-section here doesn't show that the real capture is slow."}, "known_error": "A random sample, of 69 levels of 25 defects, was repeated in HSE06 in a cell about twice as large, at one k-point. In gaps over 2 eV the levels moved by 0.3% of the gap on average, the relaxation energies by 1.5% of their mean and the barriers by 5% of theirs. In narrower gaps those were 1.3%, 7% and 27%, the last mostly in a few cases. Cross-sections typically moved under twofold, but at worst by over 10⁵ (in Ge). By the later, fuller set of those repeats, about one in nine distances between the minima, and one in seven Huang–Rhys factors, moved by 10% or more. Searching 26 crossings in all coordinates changed their barriers by about 20% of their mean, and lowered 5 by over 0.1 eV. In a small cell, VASP's HSE06 repeated 172 sums of the two relaxation energies to 0.3% of their mean in the wider gaps, and to 0.5% in the narrower. In one more it ended in another electronic state, and was 55% higher. A barrier that rests on an extended curve is rough. Searching 61 defects again, with three times the random moves, found a lower state at 7 of their 183 stable charges (4%).", "definitions": "Q is the mass-weighted distance along the straight line from the higher charge's minimum (x = 0) to the lower's (x = 1). A charge's relaxation energy is its energy at the other's structure above its own minimum. Its phonon energy is from the cell's curvature along Q about that minimum, and its Huang–Rhys factor counts the phonons in its relaxation. A barrier on the curves is the least classical energy at which the two states meet, with the carrier at its band's edge. Tunnelling or a crossing off the line can make a real activation energy far lower, and a repulsive centre's field adds to it. Marcus's is (released − λ)²/4λ, for the mean relaxation energy λ, where the two are within twofold. A capture is inverted if it releases more than the final charge's relaxation energy. Light's energies are vertical ones, between the level and that band's edge. They're given where they lie in the gap and both charges keep the carrier on the defect, and don't show that it glows. A width is at half height, for a Gaussian. It takes one vibration along the line for all those in the cell, and so is narrower than they would give wherever soft and stiff ones both take part. A cross-section is for direct capture by many phonons alone, into one final structure, and is the coefficient over √(3kT/m), with the density-of-states mass. It leaves out capture through excited or hydrogen-like states, other vibrations, Auger capture and light, so a real one can be far larger. The carrier is taken to be in its band, though many oxides trap holes by themselves. A host's atom between the sites, with an empty site beside it, has sometimes just swung aside by about 1 Å, with its bonds whole. A small v is a vacancy.", "notes_with_values_in_HSE06_unless_they_name_another_method": ["Some of these results are doubtful; see the notes after them."], "band_gap_eV": {"HSE06": 3.02, "DD-r²SCAN": 4.08, "HISS": 4.04, "r²SCAN": 1.79}, "level_above_valence_band_eV": {"HSE06": 1.66, "DD-r²SCAN": 2.35, "HISS": 2.38, "r²SCAN": 0.7}, "distance_between_the_minima_u½Å": {"HSE06": 4.98, "DD-r²SCAN": 5.13, "HISS": 5.26, "r²SCAN": 5.04}, "longest_move_of_an_atom_Å": {"HSE06": 0.3, "DD-r²SCAN": 0.32, "HISS": 0.33, "r²SCAN": 0.31}, "part_of_each_relaxation_energy_from_ions_beyond_the_cell_eV": 0.26, "states": [{"charge": 2, "net_spin_μB": 1, "structure_in_HSE06": "One Si lies on a 5-fold site of Ga, with 4 O at 1.64 to 1.66 Å. A 4-fold site of O is empty, 2.42 Å from the Si.", "relaxation_energy_eV": {"HSE06": 1.28, "DD-r²SCAN": 1.38, "HISS": 1.48, "r²SCAN": 1.11}, "phonon_energy_meV": {"HSE06": 18, "DD-r²SCAN": 18, "HISS": 18, "r²SCAN": 16}, "Huang_Rhys_factor": {"HSE06": 62.0, "DD-r²SCAN": 66.0, "HISS": 70.0, "r²SCAN": 56.0}}, {"charge": 1, "net_spin_μB": 0, "structure_in_HSE06": "One Si lies 0.37 Å from a 5-fold site of Ga, with 4 O at 1.62 to 1.66 Å. A 4-fold site of O is empty, 2.53 Å from the Si.", "relaxation_energy_eV": {"HSE06": 1.17, "DD-r²SCAN": 1.25, "HISS": 1.34, "r²SCAN": 1.06}, "phonon_energy_meV": {"HSE06": 21, "DD-r²SCAN": 21, "HISS": 21, "r²SCAN": 20}, "Huang_Rhys_factor": {"HSE06": 48.0, "DD-r²SCAN": 51.0, "HISS": 55.0, "r²SCAN": 44.0}}], "electron_capture": {"reaction": "Si_Ga–v_O(+2) + e⁻ → Si_Ga–v_O(+1)", "centre": "attractive", "energy_released_eV": {"HSE06": 1.36, "DD-r²SCAN": 1.73, "HISS": 1.67, "r²SCAN": 1.1}, "barrier_rests_on_an_extended_curve_in": "HSE06 and DD-r²SCAN", "barrier_on_the_curves_eV": {"HSE06": 0.01, "DD-r²SCAN": 0.06, "HISS": 0.03, "r²SCAN": 0.0}, "Marcus's_barrier_eV": {"HSE06": 0.0, "DD-r²SCAN": 0.03, "HISS": 0.01, "r²SCAN": 0.0}, "emitted_light_eV": {"HSE06": 0.19, "DD-r²SCAN": 0.48, "HISS": 0.33}, "absorbed_light_that_frees_the_carrier_eV": {"HSE06": 2.64, "DD-r²SCAN": 3.11, "HISS": 3.14}, "doubts_on_the_cross_section": "A value over 1.7e-13 cm² passes what s-wave scattering allows at 300 K, so it only shows that the capture is very fast.", "direct_multiphonon_cross_section_at_300_K_cm²": {"HSE06": 5e-12, "DD-r²SCAN": 1.2e-12, "HISS": 3.1e-12, "r²SCAN": 6.9e-12}, "its_range_among_the_hybrids_in_decades": 0.6, "in_HSE06": {"coupling_eV_per_u½Å": 0.11, "coupling_taken_at": "Si_Ga–v_O(+1)", "Sommerfeld_factor_at_300_K": 14.0, "coefficient_at_300_K_cm³_per_s": 0.00012, "cross_section_cm²": {"150 K": 9.6e-12, "450 K": 3.2e-12}, "its_activation_energy_near_300_K_eV": -0.03}}, "hole_capture": {"reaction": "Si_Ga–v_O(+1) + h⁺ → Si_Ga–v_O(+2)", "centre": "repulsive", "energy_released_eV": {"HSE06": 1.66, "DD-r²SCAN": 2.35, "HISS": 2.38, "r²SCAN": 0.7}, "barrier_on_the_curves_eV": {"HSE06": 0.03, "r²SCAN": 0.05}, "Marcus's_barrier_eV": {"HSE06": 0.04, "DD-r²SCAN": 0.2, "HISS": 0.17, "r²SCAN": 0.04}, "emitted_light_eV": {"HSE06": 0.38, "DD-r²SCAN": 0.97, "HISS": 0.9}, "its_width_at_0_K_eV": {"DD-r²SCAN": 0.47, "HISS": 0.48}, "absorbed_light_that_frees_the_carrier_eV": {"HSE06": 2.83, "DD-r²SCAN": 3.61, "HISS": 3.72, "r²SCAN": 1.76}, "doubts_on_the_cross_section": "The coupling along the line is very weak, as it is where symmetry forbids it, so other vibrations, or a band just past the edge, may carry the capture. With the coupling at Si_Ga–v_O(+1) instead, HSE06 gives 2.9e-21 cm².", "direct_multiphonon_cross_section_at_300_K_cm²": {"HSE06": 4.6e-20, "DD-r²SCAN": 3.7e-22, "HISS": 1.2e-21, "r²SCAN": 2e-20}, "its_range_among_the_hybrids_in_decades": 2.1, "in_HSE06": {"coupling_eV_per_u½Å": 0.0015, "coupling_taken_at": "Si_Ga–v_O(+2)", "Sommerfeld_factor_at_300_K": 0.00055, "coefficient_at_300_K_cm³_per_s": 3.7e-13, "cross_section_cm²": {"150 K": 3.4e-21, "450 K": 1.5e-19}, "its_activation_energy_near_300_K_eV": 0.08}}, "agreement_between_methods": {"the_level_lies": {"in the gap's upper half": "HSE06, DD-r²SCAN and HISS", "in the gap's lower half": "r²SCAN"}, "the_lower_barrier_on_the_curves_is": {"neither, within 0.05 eV or both too high": "HSE06 and r²SCAN", "the electron's": "DD-r²SCAN and HISS"}, "the_electron's_capture_is": {"inverted": "HSE06, DD-r²SCAN, HISS and r²SCAN"}, "the_hole's_capture_is": {"inverted": "HSE06, DD-r²SCAN and HISS", "not inverted": "r²SCAN"}, "range_of_λ_among_the_hybrids_as_percent_of_its_mean": 14}, "atoms_in_HSE06": {"orbital_that_takes_the_carrier": "By Löwdin's projections at x = 0.5 and one k-point, which can make like atoms differ, it has 34% on Ga1 (mostly p), 10% on Zn2 (mostly s), 10% on Zn1 (mostly s) and 5% on O5 (mostly p), and 5% on the half of the atoms that is furthest from the defect.", "bonds_and_near_distances_that_change_most_Å_from_+2_to_+1": ["Zn2–Zn1 3.321 → 2.830", "Zn2–Ga1 3.313 → 2.823", "Ga1–Zn1 3.310 → 2.841", "Ga1–O2 2.298 → 2.523", "Zn2–O4 2.349 → 2.481", "Zn1–O3 2.346 → 2.472", "Zn1–O7 1.968 → 2.060", "Zn2–O8 1.967 → 2.057", "Zn3–O2 2.128 → 2.054"], "shortest_distances_between_a_vacancy's_neighbours_Å": ["Zn–Ga 3.31 → 2.82 (3.31 in the perfect crystal)", "Ga–Zn 3.31 → 2.84 (3.31 in the perfect crystal)", "Zn–Zn 3.32 → 2.83 (3.30 in the perfect crystal)", "Ga–Si 3.38 → 3.39 (3.08 in the perfect crystal)", "Zn–Si 3.44 → 3.40 (3.19 in the perfect crystal)", "Zn–Si 3.45 → 3.41 (3.19 in the perfect crystal)"], "columns": "atom | place at x = 0, in Å from the defect's middle | move to x = 1, in Å | moments at x = 0 and 1, in μB | Bader charges likewise", "nearest_atoms": ["Si1 | -0.01 -0.01 1.21 | 0.01 0.00 0.11 | 0.03 0.00 | 3.28 3.29", "O1 | -0.03 -0.01 2.85 | -0.02 -0.01 0.11 | 0.00 0.00 | -1.54 -1.53", "O2 | 1.33 0.77 0.67 | 0.01 0.00 0.18 | 0.05 0.00 | -1.54 -1.55", "O3 | -1.36 0.81 0.68 | 0.00 0.00 0.13 | 0.02 0.00 | -1.53 -1.54", "O4 | 0.01 -1.58 0.68 | 0.01 0.00 0.13 | 0.02 0.00 | -1.53 -1.53", "Ga1 | 1.60 0.93 -1.61 | -0.21 -0.13 -0.07 | 0.29 0.00 | 1.55 1.29", "Zn1 | -1.71 0.93 -1.64 | 0.25 -0.13 -0.02 | 0.13 0.00 | 1.22 1.07", "Zn2 | -0.05 -1.95 -1.64 | 0.02 0.30 -0.03 | 0.13 0.00 | 1.22 1.06", "O5 | 1.61 0.93 -3.49 | 0.01 0.00 -0.08 | 0.06 0.00 | -1.32 -1.33", "O6 | -0.07 -1.90 -3.56 | 0.01 -0.01 -0.07 | 0.03 0.00 | -1.30 -1.31", "Zn3 | 1.65 2.85 1.03 | -0.01 -0.05 0.01 | 0.00 0.00 | 1.37 1.37", "O7 | -3.38 -0.06 -1.28 | 0.07 0.03 -0.01 | 0.01 0.00 | -1.33 -1.33", "O8 | -1.73 -2.91 -1.29 | 0.06 0.07 -0.01 | 0.00 0.00 | -1.33 -1.33"]}, "curves_in_HSE06": {"columns": "x | Q in u½Å | the cell's energy in eV above its own minimum, of Si_Ga–v_O(+2) | of Si_Ga–v_O(+1). Brackets mark a point that the curve leaves out, as one charge's electrons are changing their state there or before it, and a dash one that wasn't obtained.", "points": ["-2.61 | -12.98 | 3.253 | –", "-1.61 | -8.04 | 1.208 | (2.723)", "-0.86 | -4.27 | 0.519 | (1.973)", "-0.38 | -1.90 | 0.124 | (1.436)", "0.00 | 0.00 | 0.000 | 0.911", "0.25 | 1.24 | 0.060 | 0.568", "0.50 | 2.49 | 0.245 | 0.276", "0.75 | 3.73 | 0.562 | 0.074", "1.00 | 4.98 | 1.017 | 0.000", "1.35 | 6.72 | 1.888 | 0.172", "1.64 | 8.18 | (2.645) | 0.633", "1.92 | 9.58 | – | 1.441", "2.19 | 10.91 | – | 2.657"]}, "host_crystal": {"primitive_cell_Å": ["6.6346 0.0248 0.0275", "-1.6479 2.8543 0.0000", "1.6985 0.9806 8.6074"], "supercell_matrix": [[-2, -3, 1], [0, 3, -1], [-1, -3, -1]], "nearest_image_Å": 13.2, "means_over_directions_in_r²SCAN": {"optical_permittivity": 4.05, "static_permittivity": 11.9, "mean_longitudinal_optical_phonon_meV": 70}, "masses_of_one_band_and_valley_in_HSE06": {"electron": {"density_of_states": 0.25, "harmonic_mean": 0.25}, "hole": {"density_of_states": 2.1, "harmonic_mean": 1.7}}}, "notes_on_the_results": {"notes_with_values_in_HSE06_unless_they_name_another_method": ["This Si_Ga–v_O(+2) lies 0.19 eV above the lowest that was found at that charge, which lies on site 2 of O's 4 kinds (1 Ga and 3 In at a mean 2.15 Å in the crystal). The level between the two charges' lowest states, which needs a change of site, is at 1.85 eV from the valence band's edge.", "Si_Ga–v_O(+2) is never the lowest charge (a negative U), by at least 0.43 eV: +3 and +1 are equal at 2.28 eV from the valence band's edge, though their lowest states and its own aren't all on one kind of site.", "In the search for starts this pair at +2 lay above its separated parts at every Fermi level, so there it isn't bound, and would last only while they can't move."]}, "run_times": ["HSE06 relaxation and search for lower electronic states in our DFT code, 4 runs (167 atoms): 21 to 29 s each on one H200.", "HSE06 in our DFT code: both charges' relaxations, the points of both curves, and the searches for lower electronic states (167 atoms): 177 s on one H200.", "HSE06 relaxation of the perfect supercell, and band edges in the primitive cell, in our DFT code (168 atoms): 20 s on one H200.", "HSE06 electron–phonon couplings with the band edges in our DFT code (167 atoms): 135 s on one H200.", "DD-r²SCAN in our DFT code: both charges' relaxations, the points of both curves, and the searches for lower electronic states (167 atoms): 293 s on one H200.", "DD-r²SCAN relaxation of the perfect supercell, and band edges in the primitive cell, in our DFT code (168 atoms): 27 s on one H200.", "HISS in our DFT code: both charges' relaxations, the points of both curves, and the searches for lower electronic states (167 atoms): 311 s on one H100.", "HISS relaxation of the perfect supercell, and band edges in the primitive cell, in our DFT code (168 atoms): 41 s on one H200.", "r²SCAN in our DFT code: both charges' relaxations, the points of both curves, and the searches for lower electronic states (167 atoms): 695 s on 32 vCPUs (AMD EPYC).", "r²SCAN relaxation of the perfect supercell, and band edges in the primitive cell, in our DFT code (168 atoms): 18 s on 32 vCPUs (AMD EPYC)."]}